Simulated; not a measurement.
{"material": "amorphous Hf₇₁Al₂₉ oxynitride with 49% N", "nominal_atomic_percent": {"Al": 11.65, "Hf": 28.51, "N": 29.32, "O": 30.52}, "how_its_cells_were_made": "The learned potential PET-MAD-S 1.6 cooled 6 melts of about 102 atoms (starting temperature 4300 to 4500 K) at 95 to 290 K/ps, with its pressure corrected to DFT's, to 45% of their starting temperature, and then to 300 K in a few ps. VASP, in r²SCAN+rVV10 without spin, then relaxed each glass's atoms and volume at 0 K. Springs kept the hot anions from pairing. So fast a quench leaves more disorder than a real glass has, and the composition may really crystallise or unmix.", "cell": "Number 2 of 6. One cell's values scatter about the glass's.", "atoms_in_the_cell": {"Al": 12, "Hf": 29, "N": 30, "O": 31}, "structure": {"method": "A learned potential's quench, last relaxed in r²SCAN+rVV10 by our DFT code.", "cubic_cell_side_angstrom": 10.801, "positions_angstrom": {"Al": [[7.77, 5.05, 5.86], [4.62, 2.47, 2.62], [1.06, 4.44, 1.17], [4.39, 6.37, 8.0], [4.41, 8.21, 2.44], [4.18, 5.33, 2.02], [2.13, 0.14, 6.49], [7.41, 5.13, 8.98], [8.44, 4.52, 0.99], [5.93, 3.08, 7.24], [5.19, 10.63, 0.75], [1.76, 2.63, 3.45]], "Hf": [[9.52, 7.9, 5.13], [2.23, 6.86, 0.16], [2.45, 10.18, 3.25], [1.61, 6.13, 6.48], [7.62, 2.24, 2.57], [6.66, 9.97, 3.34], [2.5, 1.52, 0.07], [6.93, 7.61, 7.54], [9.8, 4.78, 3.72], [2.56, 9.18, 8.76], [5.3, 7.89, 10.3], [2.65, 3.14, 7.98], [10.59, 2.82, 6.18], [7.97, 10.57, 6.07], [6.88, 6.25, 3.01], [4.14, 4.52, 5.21], [5.54, 2.66, 10.57], [9.86, 6.65, 0.26], [0.75, 9.53, 0.7], [0.29, 0.96, 8.61], [10.16, 8.82, 8.23], [4.98, 1.1, 5.36], [5.15, 0.08, 8.69], [10.64, 4.16, 9.07], [10.11, 0.18, 3.57], [8.17, 10.13, 0.03], [7.93, 1.75, 8.72], [4.22, 8.74, 5.83], [1.61, 7.12, 3.16]], "N": [[8.58, 8.78, 6.82], [6.01, 1.62, 3.7], [8.2, 6.39, 4.6], [8.9, 5.0, 10.01], [4.41, 1.44, 1.14], [3.51, 2.92, 4.0], [3.99, 2.08, 9.28], [6.68, 1.3, 7.07], [0.83, 10.0, 7.45], [3.48, 7.33, 9.35], [1.51, 10.73, 9.94], [3.38, 5.04, 7.25], [9.68, 2.56, 8.05], [0.88, 5.48, 10.37], [0.38, 7.54, 1.5], [5.29, 7.21, 6.51], [3.73, 10.29, 7.32], [0.68, 4.45, 7.24], [8.58, 9.62, 4.19], [10.14, 4.7, 1.73], [4.19, 9.85, 10.15], [6.62, 3.48, 8.85], [1.26, 2.72, 9.61], [6.59, 0.82, 10.16], [5.99, 10.07, 5.32], [1.52, 1.79, 6.88], [6.08, 6.41, 9.07], [9.2, 10.79, 9.04], [4.72, 6.88, 1.2], [2.37, 5.59, 1.93]], "O": [[6.38, 9.19, 8.66], [9.46, 1.96, 3.05], [2.59, 8.55, 1.68], [10.71, 7.37, 6.82], [4.33, 2.68, 6.57], [7.99, 6.36, 1.34], [5.08, 5.43, 3.6], [2.56, 5.78, 4.77], [9.63, 0.88, 5.53], [1.19, 0.99, 3.9], [8.94, 3.84, 5.4], [6.18, 4.28, 5.94], [1.73, 2.86, 1.65], [0.9, 8.2, 9.74], [8.04, 5.8, 7.41], [0.73, 9.2, 3.78], [3.25, 10.79, 5.0], [4.99, 3.89, 1.46], [9.83, 10.31, 1.36], [9.04, 8.3, 10.09], [4.63, 9.99, 2.45], [0.56, 3.62, 4.32], [6.05, 8.06, 3.3], [7.78, 4.31, 2.89], [2.62, 7.91, 6.84], [1.79, 0.21, 1.61], [0.08, 6.45, 4.34], [7.54, 3.0, 0.7], [7.48, 0.34, 1.85], [6.46, 9.19, 0.72], [3.35, 8.23, 3.96]]}}, "density": {"method": "The volume that VASP's r²SCAN+rVV10 gave after the learned potential's quench.", "known_error": "It was 4% from the measured density (root mean square) in 45 oxide glasses and dense films.", "g_per_cm3": 8.45}, "thermal_conductivity": {"method": "Calculated by the harmonic theory of Allen and Feldman, in r²SCAN+rVV10 without spin, by our plane-wave PAW DFT code. That relaxed the cell's atoms again at its volume, to 0.003 eV/Å, and found its force constants by perturbation theory, at 500 eV and Γ. They were interpolated to 4×4×4 wavevectors, with the long-ranged forces of the Born charges. A mode's diffusivity sums its couplings to the others by the heat flux, and we gave that sum's delta function a Gaussian's standard deviation of 1.3 meV, which is four spacings of the lower half of the modes. The modes have Bose–Einstein statistics, and the structure is frozen at every temperature. Anharmonicity, the long free paths of sound waves, any electrons' heat and a film's interfaces are left out.", "known_error": "It usually reads low, and it failed its check on films. For about 55 bulk oxide glasses at room temperature, it gave a median 0.8 of the measured value, and 0.65 to 1.1 for eight in ten. About a quarter of those were measured as diffusivities, which we multiplied by our own heat capacities. For 19 oxide and nitride films the median was 0.8 too, but that range was 0.5 to 1.6, and it predicted the changes between one laboratory's films no better than assuming none. In–Zn and In–Ga–Zn oxides read 0.45 to 0.75, and no oxide of Hf or Zr could be checked. Other temperatures are nearly unchecked, and the cold values can be much lower still, as Si₃N₄'s was at 100 K.", "at_300_k_w_per_m_k": 0.761, "along_x_y_and_z_at_300_k_w_per_m_k": [0.816, 0.733, 0.734], "by_temperature_w_per_m_k": {"100 K": 0.354, "150 K": 0.492, "200 K": 0.606, "250 K": 0.694, "300 K": 0.761, "400 K": 0.848, "500 K": 0.898, "600 K": 0.929}}, "dielectric_response": {"method": "Perturbation theory in r²SCAN+rVV10 by our DFT code, on a shifted 2×2×2 mesh, with the ions' part from the harmonic modes at Γ. One soft mode can dominate that part in a cell.", "known_error": "These weren't themselves checked against measurements. In 356 oxide cells both constants were a median 2% above those of a method in VASP, whose static constant erred by about 25% against measured oxides. That one was 1.6 to 1.8 times too high for five of nine films with much La or Zr, and only 0.4 to 0.6 of the four highest measured constants, those of Nb₂O₅, SrTa₂O₆, LaLuO₃ and a bismuth borate.", "electronic_dielectric_constant": 5.3, "static_dielectric_constant": 21.7, "mean_born_charges_e": {"Al": 2.86, "Hf": 4.7, "N": -3.04, "O": -2.56}}, "notes_on_the_results": {"remarks": ["1 of the 6 melts showed Bragg peaks at first, and ended amorphous only when cooled again, faster."]}, "run_times": ["r²SCAN+rVV10 relaxation, perturbation theory with a field and Allen–Feldman sums in our DFT code (102 atoms): 868 s on 16 vCPUs (AMD EPYC)."]}